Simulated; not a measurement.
{"formula": "Rb2NaAsO4", "space_group": "P2_1/m", "property": "spin–orbit splittings at the band edges", "method": {"name": "r²SCAN with spin–orbit coupling", "program": "dft", "known_error": "In our tests on 11 semiconductors with no atom heavier than tellurium, r²SCAN's split-off energies were typically 5% under the measured ones (in Carrier and Wei, arXiv:cond-mat/0403409), while its gaps are usually too narrow, and its spin splittings have had only one test against measurement (Sakano et al., arXiv:1205.3005)."}, "notes": ["The bands, and so the gap, were made self-consistent with spin–orbit coupling, with no atom moved.", "The crystal has an inversion, which with time reversal keeps every level twofold, so no band's spins are split.", "Coordinates of k are in the reciprocal axes of the conventional cell.", "The remaining notes are on the crystal's structure and ground state.", "The gap in r²SCAN is typically 20 to 30% too narrow, by our tests."], "structure": {"cell": {"a": 5.884, "b": 5.983, "c": 7.928, "beta": 92.35}, "sites": [["Rb", "2e", 0.1581, 0.25, 0.1827], ["Rb", "2e", 0.7007, 0.25, 0.4925], ["Na", "2e", 0.6365, 0.25, 0.9763], ["As", "2e", 0.2133, 0.25, 0.7466], ["O", "2e", 0.2034, 0.25, 0.5329], ["O", "2e", 0.9469, 0.25, 0.8206], ["O", "4f", 0.3581, 0.022, 0.8209]], "relaxed_in": "r²SCAN", "starting_structure": "a guess, made by putting other elements into another crystal's structure, and relaxing or resizing it with learned potentials"}, "values": {"r²SCAN_gap_without_the_coupling_eV": 4.4, "r²SCAN_gap_with_the_coupling_eV": 4.4, "valence_top_at": "near k = (0.42, 0, −0.33)", "conduction_bottom_at": "Γ", "valence_spin_splitting_meV": 0, "valence_spin_splitting_coefficient_α_eV_Å": 0, "conduction_spin_splitting_meV": 0, "conduction_spin_splitting_coefficient_α_eV_Å": 0}, "ground_state": {"method": "r²SCAN", "program": "dft", "energy_above_hull_meV_per_atom": 0, "magnetic_order": "none"}, "notes_on_the_results": {"notes": ["Without the coupling, neither edge is a threefold level that lies clear of the other bands, so no split-off energy is given."]}, "run_times": {"this_property": ["r²SCAN+SOC single point with band energies (16 atoms, 36 k-points, with a search for the band edges over many further k-points): 14 s on 16 vCPUs (AMD EPYC)."]}}